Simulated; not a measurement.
{"subject": "Diffusion of one Cu adatom on one layer of pseudomorphic Ag on Mo(110)", "series": ["Adatoms on one layer of pseudomorphic Ag on Mo(110), in which the adatom changes", "Cu adatoms on Mo(110), with a pseudomorphic cap beneath them, in which the cap changes"], "substrate": "The cell has Ag₁₆Mo₄₈ and one adatom, in 10.89 × 10.89 Å at 109°, and is 22.2 Å high. It was cut from the bcc crystal (a = 3.143 Å in r²SCAN+rVV10), with close-packed rows along x, and its lowest 32 atoms are held. The added element's arrangement is a chosen model, begun on the sites that continue the metal's own stacking, and wasn't compared with others, such as mixed, clustered or misfitted ones. The clean slab was relaxed in each semilocal method, also from one random shake, after which it distorted by up to 0.29 Å in PBEsol (which lowers the cell by 0.04 eV). Each method keeps its own lowest structure, and the others' began from r²SCAN+rVV10's. The lowest site's slab was also relaxed without its adatom. That found nothing lower in r²SCAN+rVV10, PBEsol and RPBE. No other reconstruction was tried, whatever the real face does.", "method": {"r²SCAN+rVV10": "Plane-wave PAW in the DFT code, with a cutoff of 450 eV (the middle of a smooth one), 3 × 3 k-points centred on Γ, Gaussian smearing of 0.15 eV extrapolated to zero, and a dipole correction. Sites and saddles were run without spin, unless a test of each found a lower magnetic state. Each site and saddle is converged to 0.03 eV/Å on DFT's own forces, and each saddle's DFT curvature along its path is negative or nearly zero, unless a doubt says otherwise. Forces had an SCF tolerance of 1e-6 eV an atom, which is looser than the default. Each energy had the default, and the program's search for lower electronic states.", "PBEsol": "Converged in the same way at its own lattice constant (-0.4%), with a cutoff of 420 eV. Its points began at r²SCAN+rVV10's, and it had no search of its own for other sites or paths.", "RPBE": "Converged in the same way at its own lattice constant (+1.0%), with a cutoff of 420 eV. It had a search of its own, from r²SCAN+rVV10's paths.", "search": "The learned potential PET-MAD-S v1.6.0, corrected to this case's 19 r²SCAN+rVV10 points, proposed the structures. From 6 unlike places it found 1 site and traced 3 paths between sites, and 6 exchanges with one surface atom, of which DFT followed the lowest if it came within about 0.6 eV of the hops. Every energy here is DFT's, but which sites a saddle joins, and the stability of each point in other directions, rest on that corrected potential.", "left_out": "The energies have no zero-point or thermal part, and no spin–orbit coupling. The cell is neutral, and the surface has no defects but those named."}, "known_errors": ["No measurement on a strained, capped, alloyed or partly covered metal was compared. Against 87 measured barriers on flat faces, mostly of metals, r²SCAN+rVV10's median error is 26% (0.08 eV), more often too high than too low, which misses our mark of 20%. Between cases that share an adatom or a substrate and differ by over 0.1 eV, it has the right order in 169 of 186 pairs, with a mean error of 47% of the mean difference. The measurements have errors too, and those of different laboratories sometimes differ severalfold. On the 67 that all three have, the median errors are 25% in r²SCAN+rVV10, 26% in PBEsol and 19% in RPBE.", "Against 26 measured adsorption energies of metal atoms, nearly all on metals, r²SCAN+rVV10's median error is 26% (0.53 eV; always guessing the measured median gives 15%), and it binds too strongly in 21. That misses our mark of 10%.", "A harder search from other starts, begun on another potential, was made for 24 random cases of this sort. It changed none of 31 barriers by over 0.03 eV, and 2 more had a value in only one of the searches. Rearranged structures are only met by chance, and it met one over 0.1 eV below the usual search's lowest in 1 of those cases. In one its lowest site was 1.6 eV (20%) higher.", "In 15 random cases on flat metals, two more layers with a finer k-mesh and more vacuum changed barriers by a mean of 0.01 eV (2% of their mean size) and at most 0.03 eV, and adsorption energies by a mean of 0.04 eV (1% or less of their mean size) and at most 0.14 eV. In 1 case the larger cell gave no barrier. In one more the two cells' lowest sites were unlike structures, 2.8 eV apart.", "In 11 random cases on flat metals, a wider cell changed barriers by a mean of 0.01 eV (3% of their mean size) and at most 0.07 eV, and adsorption energies by a mean of 0.04 eV (1% of their mean size) and at most 0.11 eV. In one more the two cells' lowest sites were unlike structures, 1.1 eV apart."], "meanings": "An adsorption energy is from the clean slab and the free atom, and is negative where the atom binds. A barrier for hopping is the highest saddle on the lowest route that was found from the adatom's lowest site to a copy of it, less that site's energy. A structure counts as rearranged, and not as a site, if an atom of the slab has left its place, or if the adatom lies over 2 Å below where it would touch the slab from above (by covalent radii). In an exchange the adatom takes a surface atom's place, and that atom becomes the adatom. Its barrier also counts from the lowest site.", "doubts": ["Some of these results are doubtful; see the notes after them."], "energies_eV": {"barrier for hopping, in the easiest direction": {"r²SCAN+rVV10": 0.284, "PBEsol": 0.308, "RPBE": 0.216}, "barrier for exchange with a surface atom": {"r²SCAN+rVV10": 0.855, "PBEsol": 0.935, "RPBE": 0.519}, "adsorption energy": {"r²SCAN+rVV10": -3.013, "PBEsol": -2.987, "RPBE": -2.159}}, "agreement_between_methods": ["The barrier for hopping spans 0.092 eV among these 3 methods, or 34% of their mean size.", "The adsorption energy spans 0.854 eV among these 3 methods, or 31% of their mean size.", "Of the easiest hop and exchange, the easiest hop is lower in r²SCAN+rVV10, PBEsol and RPBE.", "They agree on the sign of each energy that more than one of them gives."], "rates_per_second": {"about": "At 25, 100, 250 and 400 °C, for crossing one copy of that saddle from the site that its barrier counts from, by transition-state theory with no tunnelling or recrossing. Every method takes r²SCAN+rVV10's prefactors, which treat the adatom alone, on a held slab, as a quantum harmonic oscillator. The prefactors haven't been checked against measurements, and an error of 0.1 eV in a barrier changes a rate 49-fold at 25 °C and 5.6-fold at 400 °C.", "hopping, in the easiest direction": {"prefactor": "2.3e12, 2.3e12, 2.3e12, 2.3e12 (from vibrations of 2.2, 3.7 and 4.9 THz at the site, and 3.3 and 5.3 THz across the saddle)", "r²SCAN+rVV10": "3.6e7, 3.3e8, 4.2e9, 1.7e10", "PBEsol": "1.4e7, 1.6e8, 2.5e9, 1.1e10", "RPBE": "5.1e8, 2.8e9, 1.9e10, 5.5e10", "fastest_over_slowest": "36, 17, 7.7, 4.9"}, "exchange with a surface atom": {"prefactor": "2.3e12, 2.3e12, 2.3e12, 2.3e12 (assumed to be that for hopping in the easiest direction, so these rates may be tenfold off or more)", "r²SCAN+rVV10": "8.1e-3, 6.5e0, 1.3e4, 9.1e5", "PBEsol": "3.6e-4, 5.4e-1, 2.2e3, 2.3e5", "RPBE": "3.9e3, 2.2e5, 2.3e7, 3.0e8", "fastest_over_slowest": "1.1e7, 4.2e5, 1.0e4, 1.3e3"}}, "routes_in_r²SCAN+rVV10": {"barrier for hopping, in the easiest direction": "Routes of this height span the whole plane. On the corrected potential one of them has 2 moves, of 0.4 and 2.4 Å, and advances by (0.9, -2.6) Å.", "barrier for exchange with a surface atom": "On the corrected potential the Ag atom that is pushed out ends 2.7 Å from where the adatom was, along [001]."}, "sites_and_saddles_in_r²SCAN+rVV10": {"lowest site": {"place": "0.2 Å from a long bridge (the lattice's own site)", "nearest_neighbours_A": "2 Ag at 2.51, 1 Ag at 2.69, 1 Ag at 2.70", "height_over_the_clean_slab's_outermost_atom_A": 1.77, "most_displaced_atom_of_the_slab": "Ag, by 0.33 Å", "adatom's_Bader_charge_e": 0.04, "adatom's_Hirshfeld_moment_muB": 0.0, "change_in_the_work_function_eV": -0.09, "atoms_around_the_adatom_A": "Cu 0.00 0.00 0.00; Ag -1.02 -1.41 -1.81; Ag 0.99 1.43 -1.81; Ag 1.70 -1.20 -1.70; Ag -1.72 1.22 -1.67; Mo -0.17 0.12 -4.16"}, "saddle of the hop": {"energy_over_the_lowest_site_eV": 0.284, "place": "a short bridge", "nearest_neighbours_A": "1 Ag at 2.46, 1 Ag at 2.47", "height_over_the_clean_slab's_outermost_atom_A": 1.92, "most_displaced_atom_of_the_slab": "Ag, by 0.19 Å", "adatom's_Bader_charge_e": 0.04, "adatom's_Hirshfeld_moment_muB": 0.0, "change_in_the_work_function_eV": -0.15, "adatom's_rough_share_of_the_motion_along_the_path": 0.93, "atoms_around_the_adatom_A": "Cu 0.00 0.00 0.00; Ag 1.42 -0.08 -2.02; Ag -1.42 0.08 -2.02; Ag -0.42 -2.43 -1.80; Ag 0.42 2.43 -1.80; Ag 2.30 -2.66 -1.90; Ag -2.30 2.66 -1.90"}, "saddle of the exchange": {"energy_over_the_lowest_site_eV": 0.855, "nearest_neighbours_A": "1 Ag at 2.47, 1 Ag at 2.52, 2 Ag at 2.54", "height_over_the_clean_slab's_outermost_atom_A": 1.49, "most_displaced_atom_of_the_slab": "Ag, by 2.03 Å, with its neighbours 1 Cu at 2.47, 3 Ag at 2.74 Å", "adatom's_Bader_charge_e": 0.05, "adatom's_Hirshfeld_moment_muB": 0.0, "change_in_the_work_function_eV": -0.01, "adatom's_rough_share_of_the_motion_along_the_path": 0.46, "atoms_around_the_adatom_A": "Cu 0.00 0.00 0.00; Ag -1.42 -2.01 0.18; Ag 1.15 1.63 -1.54; Ag 1.76 -1.04 -1.50; Ag -1.57 1.31 -1.50; Ag 0.08 -3.53 -1.52; Ag -3.36 -1.10 -1.52; Mo 0.14 0.19 -3.85"}, "end of the exchange": {"nearest_neighbours_A": "1 Ag at 2.51, 1 Mo at 2.53, 1 Mo at 2.60, 2 Ag at 2.64, 2 Ag at 2.69, 2 Mo at 2.98", "height_over_the_clean_slab's_outermost_atom_A": -0.39, "most_displaced_atom_of_the_slab": "Ag, by 2.14 Å, with its neighbours 1 Cu at 2.51, 1 Ag at 2.78, 1 Ag at 2.82, 1 Ag at 2.83 Å", "place": "in the place of the atom that it pushed out", "adatom's_Bader_charge_e": -0.15, "adatom's_Hirshfeld_moment_muB": 0.0, "change_in_the_work_function_eV": -0.17, "atoms_around_the_adatom_A": "Cu 0.00 0.00 0.00; Ag -0.67 -0.95 2.22; Mo 0.90 1.27 -1.99; Mo -0.95 -1.34 -2.01; Ag 2.61 -0.03 0.41; Ag -0.89 2.45 0.41; Ag 0.83 -2.52 0.42; Ag -2.65 -0.06 0.42; Mo 1.78 -1.32 -2.00; Mo -1.84 1.24 -2.00; Ag 1.82 2.57 0.40; Ag -1.89 -2.67 0.41; Mo -0.03 -0.04 -4.16"}}, "in_the_other_searches": {"RPBE": {"lowest site": {"place": "0.3 Å from a long bridge (the lattice's own site)", "nearest_neighbours_A": "2 Ag at 2.59, 1 Ag at 2.78, 1 Ag at 2.79", "size_of_the_adatom's_moment_muB": 0.0}, "saddle of the easiest hop": {"place": "0.2 Å from a short bridge", "nearest_neighbours_A": "2 Ag at 2.55", "size_of_the_adatom's_moment_muB": 0.0}}}, "clean_surface": {"work_function_eV": {"r²SCAN+rVV10": 4.49, "PBEsol": 4.59, "RPBE": 4.25}, "top_layer's_d_band_centre_from_the_Fermi_level_eV": {"r²SCAN+rVV10": {"Ag": -4.49}}}, "free_atom": {"moment_muB": {"r²SCAN+rVV10": 1.0, "PBEsol": 1.0, "RPBE": 1.0}}, "notes_on_the_results": {"doubts": ["The clean slab takes another structure in PBEsol than in r²SCAN+rVV10, so their values are for unlike surfaces."]}, "run_times": ["r²SCAN+rVV10 relaxation of a bulk metal in the DFT code (1 atoms): 9 s on 8 vCPUs (AMD EPYC).", "r²SCAN+rVV10 relaxation of a clean slab (64 atoms): 402 s on 16 vCPUs (AMD EPYC).", "search for sites and paths on the learned potential PET-MAD-S v1.6.0 (65 atoms): 190 s on 8 vCPUs (AMD EPYC).", "r²SCAN+rVV10 single points that steer the search in the DFT code, 3 runs (65 atoms): 44 to 162 s each on 16 vCPUs (AMD EPYC).", "search for sites and paths on the learned potential PET-MAD-S v1.6.0, corrected to the DFT points so far, 7 runs (65 atoms): 237 to 419 s each on 8 vCPUs (AMD EPYC, Intel Xeon).", "r²SCAN+rVV10 points that settle a minimum, and its search for lower states, in the DFT code, 2 runs (65 atoms): 610 to 629 s each on 16 vCPUs (Intel Xeon).", "r²SCAN+rVV10 points that settle a saddle, and its search for lower states, in the DFT code, 2 runs (65 atoms): 441 to 451 s each on 16 vCPUs (AMD EPYC).", "r²SCAN+rVV10 single point of a clean slab, with the search for lower states, in the DFT code (64 atoms): 471 s on 16 vCPUs (AMD EPYC).", "r²SCAN+rVV10 states of a free atom in the DFT code (1 atoms): 31 s on 8 vCPUs (AMD EPYC).", "r²SCAN+rVV10 single points for the adatom's vibrations in the DFT code, 2 runs (65 atoms): 185 to 453 s each on 16 vCPUs (AMD EPYC, Intel Xeon).", "PBEsol relaxation of a bulk metal in the DFT code (1 atoms): 7 s on 8 vCPUs (AMD EPYC).", "PBEsol relaxation of a clean slab, 2 runs (64 atoms): 22 to 222 s each on 16 vCPUs (AMD EPYC).", "PBEsol single point of a clean slab, with the search for lower states, in the DFT code (64 atoms): 315 s on 16 vCPUs (AMD EPYC).", "PBEsol states of a free atom in the DFT code (1 atoms): 11 s on 8 vCPUs (AMD EPYC).", "PBEsol points that settle a minimum, and its search for lower states, in the DFT code (65 atoms): 247 s on 16 vCPUs (AMD EPYC).", "PBEsol points that settle a saddle, and its search for lower states, in the DFT code, 2 runs (65 atoms): 246 to 280 s each on 16 vCPUs (AMD EPYC).", "RPBE relaxation of a bulk metal in the DFT code (1 atoms): 7 s on 8 vCPUs (AMD EPYC).", "RPBE relaxation of a clean slab, 2 runs (64 atoms): 25 to 215 s each on 16 vCPUs (AMD EPYC).", "RPBE single point of a clean slab, with the search for lower states, in the DFT code (64 atoms): 284 s on 16 vCPUs (AMD EPYC).", "RPBE states of a free atom in the DFT code (1 atoms): 11 s on 8 vCPUs (AMD EPYC).", "RPBE points that settle a minimum, and its search for lower states, in the DFT code (65 atoms): 266 s on 16 vCPUs (AMD EPYC).", "RPBE points that settle a saddle, and its search for lower states, in the DFT code, 2 runs (65 atoms): 271 to 334 s each on 16 vCPUs (AMD EPYC).", "RPBE single points that steer the search in the DFT code, 2 runs (65 atoms): 21 to 33 s each on one H100.", "RPBE points that settle a minimum, and its search for lower states, in the DFT code (65 atoms): 57 s on one H100.", "RPBE points that settle a saddle, and its search for lower states, in the DFT code, 2 runs (65 atoms): 40 to 41 s each on one H100.", "r²SCAN+rVV10 relaxation of a clean slab (64 atoms): 12 s on one H100.", "r²SCAN+rVV10 single point of a clean slab, with the search for lower states, in the DFT code (64 atoms): 29 s on one H100.", "PBEsol relaxation of a clean slab (64 atoms): 10 s on one H100.", "PBEsol single point of a clean slab, with the search for lower states, in the DFT code (64 atoms): 20 s on one H100.", "RPBE relaxation of a clean slab (64 atoms): 18 s on one H100.", "RPBE single point of a clean slab, with the search for lower states, in the DFT code (64 atoms): 20 s on one H100."]}